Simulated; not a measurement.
{"formula": "Ba2Mg12Ag7", "space_group": "P-6", "property": "electric field gradients and quadrupole couplings", "method": {"name": "r²SCAN", "program": "dft", "known_error": "In our tests on 74 crystals, 83 quadrupole couplings of various elements lay typically 10% from the measured ones, and within 25% four times in five, though small ones can be far off."}, "notes": ["The gradients are for atoms at rest. Vzz is the tensor's principal value of largest size. A coupling is the size of eQVzz/h, for the isotope's tabulated quadrupole moment Q (Stone, IAEA, INDC(NDS)-0833, 2021). A site's number counts its element's sites in the structure's order."], "caution": "Some of these results are doubtful; see the notes after them.", "values": {"sites": {"Ba1": {"Vzz_1e21_V_per_m2": null}, "Ba2": {"Vzz_1e21_V_per_m2": -3.56, "asymmetry": 0.0, "isotope": "137Ba", "quadrupole_coupling_size_MHz": 20.3, "highest_NQR_line_MHz": 10.2}, "Mg1": {"Vzz_1e21_V_per_m2": -0.94, "asymmetry": 0.89, "Vzz_axis": "at right angles to c (towards a neighbouring Ag)", "isotope": "25Mg", "quadrupole_coupling_size_MHz": 4.54, "highest_NQR_line_MHz": 1.22}, "Mg2": {"Vzz_1e21_V_per_m2": 0.66, "asymmetry": 0.82, "Vzz_axis": "at right angles to c", "isotope": "25Mg", "quadrupole_coupling_size_MHz": 3.15, "highest_NQR_line_MHz": 0.858}, "Mg3": {"Vzz_1e21_V_per_m2": -0.62, "asymmetry": 0.13, "Vzz_axis": "at right angles to c", "isotope": "25Mg", "quadrupole_coupling_size_MHz": 2.97, "highest_NQR_line_MHz": 0.887}, "Mg4": {"Vzz_1e21_V_per_m2": 0.87, "asymmetry": 0.8, "Vzz_axis": "at right angles to c", "isotope": "25Mg", "quadrupole_coupling_size_MHz": 4.19, "highest_NQR_line_MHz": 1.15}, "Ag1": {"Vzz_1e21_V_per_m2": -2.4, "asymmetry": 0.0}, "Ag2": {"Vzz_1e21_V_per_m2": -2.43, "asymmetry": 0.83}, "Ag3": {"Vzz_1e21_V_per_m2": 6.66, "asymmetry": 0.46}}}, "structure": {"cell": {"a": 10.903, "c": 4.698}, "sites": [["Ba", "1a", 0, 0, 0], ["Ba", "1d", "1/3", "2/3", 0.5], ["Mg", "3j", 0.1452, 0.3857, 0], ["Mg", "3j", 0.3858, 0.1771, 0], ["Mg", "3k", 0.0162, 0.7311, 0.5], ["Mg", "3k", 0.5546, 0.1391, 0.5], ["Ag", "1e", "2/3", "1/3", 0], ["Ag", "3j", 0.0215, 0.5626, 0], ["Ag", "3k", 0.2553, 0.0099, 0.5]], "relaxed_in": "r²SCAN", "starting_structure": "a calculated one from the Alexandria database"}, "ground_state": {"method": "r²SCAN", "program": "dft", "energy_above_hull_meV_per_atom": 34, "magnetic_order": "none"}, "notes_on_the_results": {"notes": ["In 10²¹ V/m², Vzz comes out as −0.4 (asymmetry 0.00) at Ba1. That isn't given as a value, since it changes much with the k-points.", "At Mg1, a coarser mesh of k-points changes the gradient by 7%.", "At Mg3, a coarser mesh of k-points changes the gradient by 9%.", "At Ba2, Ag1, Ag2 and Ag3, a coarser mesh of k-points may change the gradient by up to a quarter, or by 0.04 × 10²¹ V/m² where it is small.", "Where the asymmetry is near 1, Vzz's sign and axis say little."]}, "run_times": {"this_property": ["r²SCAN single point with electric field gradients, 2 runs (21 atoms): 38 s (275 k-points) and 70 s (504 k-points) on 16 vCPUs (Intel Xeon)."]}}